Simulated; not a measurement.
{"formula": "Ca2Fe(BO3)2", "space_group": "P-1", "property": "magnetic ground state among collinear orders", "method": {"name": "r²SCAN+U (U = 2.5 eV on Fe)", "program": "dft", "known_error": "On oxides and halides with a U in our tests, it told rightly whether a magnet has a net moment or is an antiferromagnet in 158 of 184, missed measured ordered moments by 0.3 μB on average, and gave an order to 10 of 11 that really have none. Its competing phases and elements may have used any of our builds. Put on one zero, their energies agreed within 0.13 meV per atom in nine of ten, but about one magnetic run in fifty ended in another state."}, "notes": ["The moments are spins alone, and a site's is that within a sphere whose radius is about 0.4 of its atom's shortest bond.", "In our tests on oxides, the gap in r²SCAN with a U missed measured ones by 0.5 eV on average, and was about as often too wide as too narrow.", "The nearest spins form triangles, whose three spins can't all be opposed. So a non-collinear order, which this search leaves out, may be lower."], "caution": "Some of these results are doubtful; see the notes after them.", "values": {"magnetic_order": "antiferromagnetic", "kind_of_order_is_decided_in_this_method": true, "net_moment_μB_per_formula_unit": 0.0, "site_moments_μB": {"Fe": [3.45, -3.45]}, "list_of_orders": [{"order": "the ground state's order (spins opposed in 2/3 of the Fe–Fe pairs at 5.06 Å, all at 5.96 Å, none at 6.00 Å and all at 6.12 Å)", "energy_meV_per_magnetic_atom": -5.3}, {"order": "spins opposed in 2/3 of the Fe–Fe pairs at 5.06 Å, all at 5.96 Å, all at 6.00 Å and none at 6.12 Å", "energy_meV_per_magnetic_atom": -4.8}, {"order": "spins opposed in 2/3 of the Fe–Fe pairs at 5.06 Å, none at 5.96 Å, all at 6.00 Å and none at 6.12 Å", "energy_meV_per_magnetic_atom": -4.7}, {"order": "spins opposed in 2/3 of the Fe–Fe pairs at 5.06 Å, none at 5.96 Å, none at 6.00 Å and all at 6.12 Å", "energy_meV_per_magnetic_atom": -4.4}, {"order": "parallel spins", "energy_meV_per_magnetic_atom": 0}]}, "structure": {"cell": {"a": 5.062, "b": 5.061, "c": 6, "alpha": 64.49, "beta": 87.95, "gamma": 59.84}, "sites": [["Ca", "2i", 0.1943, 0.5261, 0.6873], ["Fe", "1a", 0, 0, 0], ["B", "2i", 0.4538, 0.2063, 0.2438], ["O", "2i", 0.2225, 0.0125, 0.6837], ["O", "2i", 0.2691, 0.1485, 0.1378], ["O", "2i", 0.3243, 0.5022, 0.2731]], "relaxed_in": "r²SCAN+U (U = 2.5 eV on Fe)", "starting_structure": "a calculated one from the Alexandria database"}, "ground_state": {"method": "r²SCAN+U", "program": "dft", "energy_above_hull_meV_per_atom": 27}, "notes_on_the_results": {"notes": ["By their coarse meshes of k-points, the list's energies can be several meV off.", "The lowest calculated mixture of competing phases rests on the fitted energy of Fe, with which that metal's compounds are usually off by 0.1 eV for each of its atoms, and seldom by over 0.3. Alloys and other metal-rich compounds of Fe are left out in r²SCAN+U, and one of them might lower the mixture.", "Spins are opposed in 2/3 of the Fe–Fe pairs at 5.06 Å and in all at 5.96 Å. The spins form alternating (010) layers, 3.8 Å apart.", "This is the lowest state found from nine collinear starts. The list's distances and energies, per Fe, are from rougher runs with fewer k-points, on the structure relaxed from parallel spins. With the full k-points, and relaxed only where that promised a gain, this state lies 5.3 meV per Fe below parallel spins. Relaxing this order promised next to no gain, so its structure is the one to which the parallel start relaxed. The list leaves out further states, from −0.9 up.", "The electrons with a U may settle in several states, and this is the lowest that a search found in this cell."]}}